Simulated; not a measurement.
{"formula": "Sc6Se2S3", "space_group": "C2/m", "property": "surface energy and work function", "of": {"face": "(1 3 1)", "termination": "Sc6Se2S3, with Sc6Se2S3 at 2.63 Å beneath it as cut"}, "method": {"name": "r²SCAN on a slab", "program": "dft", "known_error": "In our r²SCAN tests, work functions were 0.2 eV too low on average and up to 0.7 (37 faces of 16 crystals), and five elements' mean surface energies within 21% of measurement; compounds' are untested."}, "notes": ["The surface stress is rough: in our test on one face of a metal, it went from 0.8 to 1.9 N/m with the mesh and the thickness.", "The cut breaks 14.5 Sc–Sc (3.47 to 3.70 Å), 7.2 Sc–S (2.55 to 2.56 Å) and 4.8 Sc–Se (2.71 Å) bonds per nm², for the two new faces together.", "The slab is bare and stoichiometric. A learned potential (PET-OMat) chose its cut and starting positions, from which r²SCAN relaxed it. A reconstruction may have been missed, and no other thickness was tried."], "values": {"surface_energy_J_per_m2": 0.63, "work_function_eV": 2.91, "tensile_surface_stress_averaged_over_directions_N_per_m": 2.0, "outer_atoms_move_out_from_slab_middle_A": {"Sc": {"least": -0.47, "greatest": -0.14}, "S": 0.17, "Se": 0.29}}, "structure": {"cell": {"a": 6.404, "b": 11.106, "c": 6.496, "beta": 109.42}, "sites": [["Sc", "4i", 0.2583, 0, 0.2765], ["Sc", "8j", 0.2447, 0.166, 0.732], ["Se", "4g", 0, 0.1652, 0], ["S", "2c", 0, 0, 0.5], ["S", "4h", 0, 0.3305, 0.5]], "relaxed_in": "r²SCAN", "starting_structure": "a calculated one from the Alexandria database", "slab": {"atoms": 44, "thickness_A": 10.5, "surface_cell": {"a": 8.33, "b": 10.53, "gamma": 71.0}}}, "ground_state": {"method": "r²SCAN", "program": "dft", "energy_above_hull_meV_per_atom": 53, "magnetic_order": "none"}, "run_times": {"this_property": ["The learned potential PET-OMat, first guess at the structure, which DFT may not use (11 atoms): 12 s on 4 vCPUs (AMD EPYC).", "The learned potential PET-OMat, screening and relaxations of candidate slabs, 3 runs (at most 112 atoms): from 29 s (1 face) to 3.3 min (17 faces) on 16 vCPUs (AMD EPYC), summing to 4.4 min.", "r²SCAN relaxation in a fixed cell, 4 runs (cell with vacuum): from 26 s (22 atoms, 36 k-points, 4 steps) to 61 s (44 atoms, 20 k-points, 5 steps) on 16 vCPUs (AMD EPYC), summing to 2.8 min.", "r²SCAN single point, 7 runs: from 16 s (11 atoms, 891 k-points) to 75 s (44 atoms, 42 k-points, cell with vacuum) on 16 vCPUs, summing to 4.3 min.", "Together these used 3.1 vCPU-hours.", "These runs were for 4 cuts of its faces together."]}}